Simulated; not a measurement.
{"formula": "Y5AgSe8", "space_group": "F-43m", "property": "infrared spectrum", "method": {"name": "r²SCAN+rVV10, from the harmonic vibrations at Γ and the Born charges, with the response to a field in r²SCAN", "program": "dft", "known_error": "In our tests of r²SCAN on 200 measured infrared and Raman lines of 41 crystals, half of the frequencies were within 1.6% and nine in ten within 7%, soft ones worst, but no intensity was compared with a measurement."}, "notes": ["By symmetry, the optical modes are 3A1 + 3E, seen in Raman spectra alone; 7T2, seen in both Raman and infrared spectra; and 3T1, seen in neither.", "Only a few kinds of bond are examined in naming a mode's motion, so it may also stretch others.", "The lines are at their harmonic, transverse frequencies. Stability away from Γ wasn't calculated. Intensities are areas, averaged over directions and for a mole of the formula as it's written. A relative one has the largest as 100, and is null where symmetry forbids the line. Only the main shares of the kinetic energy are given.", "The remaining notes are on the crystal's structure and ground state.", "r²SCAN+rVV10 puts Cu's and Ag's filled d levels too high, so such a compound's gap is typically 0.6 to 1.1 eV too narrow, and can close."], "caution": "Some of these results are doubtful; see the notes after them.", "structure": {"cell": {"a": 11.756}, "sites": [["Ag", "4a", 0, 0, 0], ["Y", "4c", 0.25, 0.25, 0.25], ["Y", "16e", 0.6296, 0.6296, 0.6296], ["Se", "16e", 0.3836, 0.3836, 0.3836], ["Se", "16e", 0.8691, 0.8691, 0.8691]], "relaxed_in": "r²SCAN+rVV10", "starting_structure": "a calculated one from the Alexandria database"}, "values": {"infrared_active_lines": 7, "strongest_line_cm-1": 215, "its_intensity_km_per_mol": 1339, "total_intensity_km_per_mol": 3931, "highest_polar_longitudinal_frequency_cm-1": 252, "lines": [{"frequency_cm-1": 46, "symmetry": "T1", "relative_intensity": null, "raman_active": false, "kinetic_energy": "Se 53%, Y 47%"}, {"frequency_cm-1": 61, "symmetry": "T2", "relative_intensity": 4, "raman_active": true, "kinetic_energy": "Ag 54%, Se 30%, Y 16%"}, {"frequency_cm-1": 80, "symmetry": "T2", "relative_intensity": 0, "raman_active": true, "kinetic_energy": "Y 40%, Se 37%, Ag 23%"}, {"frequency_cm-1": 88, "symmetry": "E", "relative_intensity": null, "raman_active": true, "kinetic_energy": "Y 55%, Se 45%"}, {"frequency_cm-1": 117, "symmetry": "T1", "relative_intensity": null, "raman_active": false, "kinetic_energy": "Se 99%"}, {"frequency_cm-1": 122, "symmetry": "E", "relative_intensity": null, "raman_active": true, "kinetic_energy": "Se 100%"}, {"frequency_cm-1": 138, "symmetry": "T2", "relative_intensity": 6, "raman_active": true, "kinetic_energy": "Se 75%, Y 16%"}, {"frequency_cm-1": 156, "symmetry": "T1", "relative_intensity": null, "raman_active": false, "kinetic_energy": "Y 52%, Se 48%", "motion": "stretches Y–Se"}, {"frequency_cm-1": 157, "symmetry": "T2", "relative_intensity": 97, "raman_active": true, "kinetic_energy": "Se 52%, Y 44%", "motion": "stretches Y–Se"}, {"frequency_cm-1": 163, "symmetry": "T2", "relative_intensity": 84, "raman_active": true, "kinetic_energy": "Se 65%, Y 34%", "motion": "stretches Y–Se"}, {"frequency_cm-1": 167, "symmetry": "E", "relative_intensity": null, "raman_active": true, "kinetic_energy": "Se 55%, Y 45%", "motion": "stretches Y–Se"}, {"frequency_cm-1": 171, "symmetry": "A1", "relative_intensity": null, "raman_active": true, "kinetic_energy": "Se 71%, Y 29%"}, {"frequency_cm-1": 208, "symmetry": "A1", "relative_intensity": null, "raman_active": true, "kinetic_energy": "Se 98%"}, {"frequency_cm-1": 215, "symmetry": "T2", "relative_intensity": 100, "raman_active": true, "kinetic_energy": "Se 50%, Y 50%", "motion": "stretches Y–Se"}, {"frequency_cm-1": 218, "symmetry": "T2", "relative_intensity": 2, "raman_active": true, "kinetic_energy": "Y 63%, Se 37%", "motion": "stretches Y–Se"}, {"frequency_cm-1": 234, "symmetry": "A1", "relative_intensity": null, "raman_active": true, "kinetic_energy": "Y 69%, Se 31%", "motion": "stretches Y–Se"}]}, "ground_state": {"method": "r²SCAN+rVV10", "program": "dft", "energy_above_hull_meV_per_atom": 64, "magnetic_order": "none"}, "notes_on_the_results": {"notes": ["The second strongest line, at 157 cm⁻¹, is 97% as strong as the strongest, so a small error could make them change places.", "The Born charges, as means over directions and each element's atoms, are 1.34 for Ag, 3.56 for Y and −2.39 for Se. A line's dipole needn't follow from the mean Born charges, since their principal values run from 3.11 to 4.53 for Y and from −3.14 to −2.14 for Se. A flat surface's strongest phonon polariton, at which the permittivity is −1, lies at 245 cm⁻¹.", "The remaining notes are on the crystal's structure and ground state.", "Another structure of this formula, one built by analogy in space group I-4, lies 25 meV per atom below the crystal."]}, "run_times": {"this_property": ["r²SCAN+rVV10 finite-difference Γ-point phonons with their ground state (14 atoms, 4×4×4 k-mesh): 32 s on 16 vCPUs (AMD EPYC).", "r²SCAN DFPT permittivity and Born charges with their ground state (14 atoms, 4×4×4 k-mesh, further k-points of its own for the field's response): 17 s on 16 vCPUs (AMD EPYC).", "Together these used 13 vCPU-minutes."]}}